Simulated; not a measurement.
{"formula": "U4Ru7As6", "space_group": "Im-3m", "property": "altermagnetism and spin splitting", "method": {"name": "r²SCAN", "program": "dft", "known_error": "Its classing of a given order agreed with a second analysis for all 137 antiferromagnets in our tests, so it is as sure as the calculated order and structure."}, "notes": ["These values belong to the calculated collinear order, which may well not be the real one, and another order would have others.", "In the calculated order, spins are opposed in all of the U–U pairs at 4.17 Å and in none at 5.90 Å. The real crystal's pattern can be another.", "The values leave out spin–orbit coupling.", "The remaining notes are on the crystal's structure and ground state.", "A partly filled 5f shell has several states in r²SCAN, and a calculation can end in one that is up to 0.1 eV per atom above the lowest, with another gap and another ranking of the magnetic orders. In our tests, r²SCAN's volumes for metals with moments on uranium ran from 4% too small to 7% too large.", "The moments on uranium are the spins alone, without the orbital moment, which opposes the spin and is usually as large or larger. The real moments on uranium, and their order, may be quite different, and in many such metals they vanish.", "DFT can miss strong correlation in the 5f bands of uranium, so the real states at the Fermi level may be quite different.", "r²SCAN can give a metal moments that are too large, or that the real one lacks, and can choose the wrong order."], "values": {"is_altermagnet": false, "largest_spin_moment_within_a_sphere_μB": 1.93, "best_other_order_less_best_altermagnet_meV_per_magnetic_atom": -40}, "structure": {"cell": {"a": 8.349}, "sites": [["U", "8c", 0.25, 0.25, 0.25], ["Ru", "2a", 0, 0, 0], ["Ru", "12d", 0.25, 0, 0.5], ["As", "12e", 0.3132, 0, 0]], "relaxed_in": "r²SCAN", "starting_structure": "a measured one from the Crystallography Open Database"}, "ground_state": {"method": "r²SCAN", "program": "dft", "energy_above_hull_meV_per_atom": 0, "magnetic_order": "antiferromagnetic"}, "notes_on_the_results": {"notes": ["It isn't an altermagnet, since a translation takes one spin's atoms to the other's, which makes the two spins' bands the same at every k-point. Of the orders that were searched, the best altermagnet lies 40 meV per U higher. That compares the best order of each sort on the structure and k-points of the search's rougher runs, and so leaves out what each gains by relaxing.", "The remaining notes are on the crystal's structure and ground state.", "Spin–orbit coupling takes the ground state's density of states at the Fermi level from 0.45 to 0.59 per eV per atom."]}}